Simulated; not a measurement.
{"formula": "TiRu", "space_group": "Pm-3m", "property": "the formation energy and the cohesive energy", "method": {"name": "the RPA on formation and cohesion, starting from the crystal as relaxed in r²SCAN", "program": "VASP 6.6.1", "as_run": ["VASP calculated the energy by the RPA, with exact exchange, on r²SCAN's orbitals, for the structure that r²SCAN relaxed, and moved no atom."], "by_quantity": ["formation energy: RPA; from hcp Ti", "cohesive energy: RPA"], "in_general": "Exact exchange plus correlation in the random-phase approximation (RPA), on r²SCAN's orbitals, for the relaxed crystal, its elements and most free atoms, without vibrations. It takes metals and magnets. In our tests it missed 41 measured formation enthalpies by 0.05 eV per atom on average, and r²SCAN by 0.07. Twelve light insulators' cohesive energies were 0.1 to 0.4 eV per atom below the measurements in Goldzak et al. (2022). VASP gives the exchange and correlation energies. In a second check, our DFT code repeats them for the crystal and most elements, but no free atom. Our own scripts combine and extrapolate runs with several cutoffs, k-meshes, boxes and frozen cores.", "caveats": ["The error is judged from the changes with the k-mesh and from tests against a second program. The cohesive energy's error also has an allowance for the free atoms, which is largest, and partly a guess, for an open d shell. Both errors leave out the RPA's own error.", "The RPA's orbitals, r²SCAN's and not PBEsol's, were chosen here partly because they matched measured energies and volumes slightly better, in tests that may have included this crystal."]}, "notes": ["VASP calculated the energy by the RPA, with exact exchange, on r²SCAN's orbitals, for the structure that r²SCAN relaxed, and moved no atom.", "The error is judged from the changes with the k-mesh and from tests against a second program. The cohesive energy's error also has an allowance for the free atoms, which is largest, and partly a guess, for an open d shell. Both errors leave out the RPA's own error. Between two forms of one formula the elements cancel, which usually leaves an error of 0.01 to 0.025 eV per atom. The calculations went as far as 216 k-points for TiRu."], "structure": {"cell": {"a": 3.066}, "sites": [["Ti", "1a", 0, 0, 0], ["Ru", "1b", 0.5, 0.5, 0.5]], "relaxed_in": "r²SCAN", "starting_structure": "a measured one from the Crystallography Open Database"}, "values": {"formation_energy_by_the_RPA_in_eV_per_atom": "-0.78 (from hcp Ti)", "cohesive_energy_by_the_RPA_in_eV_per_atom": 6.37}, "notes_on_the_results": {"notes": ["Formation energy by the RPA: −0.78 ± 0.03 eV per atom, from hcp Ti (space group P6_3/mmc) and hcp Ru (space group P6_3/mmc), whose energies were found beforehand. Solid Ti and Ru are as r²SCAN+rVV10 relaxed them.", "r²SCAN itself gives a formation energy of −0.839 eV per atom, from ω-Ti (space group P6/mmm, lower in r²SCAN than its usual form). From the RPA's forms of the elements it would give about −0.85.", "Cohesive energy by the RPA: 6.37 ± 0.33 eV per atom, from free atoms, without zero-point motion. For comparison, it gives 4.6 ± 0.6 for hcp Ti and 6.6 ± 0.3 for hcp Ru, in eV per atom.", "r²SCAN itself gives a cohesive energy of 6.33 eV per atom."], "on_the_method": {"uncertainty_of_the_calculation": {"formation energy": "0.03 eV per atom", "cohesive energy": "0.33 eV per atom"}}}, "run_times": {"this_calculation": ["Choice of k-meshes: 1 s on 4 vCPUs (AMD EPYC).", "VASP, r²SCAN ground state (2 atoms, 18×18×18 k-mesh): 34 s on 16 vCPUs (AMD EPYC).", "VASP, RPA@r²SCAN total energy with its ground state (2 atoms, 4×4×4 k-mesh, 460 eV cutoff, all bands, 307 eV response cutoff): 4.5 min on 16 vCPUs (AMD EPYC).", "VASP, RPA@r²SCAN total energy at reduced cutoffs with its ground state, 3 runs (2 atoms, 380 eV cutoff, bands to 220 eV, 150 eV response cutoff): from 80 s (4×4×4 k-mesh) to 4.6 min (6×6×6 k-mesh) on 16 vCPUs (AMD EPYC), summing to 7.7 min.", "Together these used 3.4 vCPU-hours."]}}